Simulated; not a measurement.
{"property": "binding of a point defect to a dislocation", "host": "Ge", "host_structure": "diamond-cubic", "dislocation": "perfect screw dislocation", "burgers_vector": "1/2⟨110⟩, 4.02 Å long", "line": "⟨110⟩", "form": "glide set, reconstructed with a double period, which in r²SCAN lies 0.06 eV/Å above the lowest form found", "defect": "interstitial Na", "series": ["Interstitials at the perfect screw dislocation (glide set) in Ge, by defect", "Interstitial Na at the dislocations of Ge, by dislocation", "Interstitial Na at the perfect screw dislocation (glide set) in diamond-cubic elements, by host"], "definition": "The defect's energy in the perfect crystal less that at its best place found at the core, each over the same cell without it, so that a positive value means attraction. The defect is defined by the atoms added and removed, and may take any shape. The main value has the Fermi level 48% of the way up each method's own gap, which is about as near to the middle as the clean cores stay neutral in HSE06, and on each side the charge that HSE06 makes stable there, among those found. The cores' own bands keep their filling.", "cell": "A periodic cell of 576 atoms, 16.1 Å long along the line, has two straight dislocations of opposite sign. Each lies 20 Å from the nearest other, and the cell was strained to cancel its mean stress, except along the line. They were begun undissociated, and the cell is too small for widely split partials. One dislocation takes the defect.", "method": "Plane-wave PAW DFT in our DFT code, at 0 K, with no vibrations or spin–orbit coupling. Every run has a cutoff of 330 eV (the middle of its fade, and below the program's default for many elements), with our DFT code's larger frozen core for Ge, and Gaussian smearing of 0.01 eV. r²SCAN relaxed the structures, at its own lattice. The values in HSE06 and a dielectric-dependent r²SCAN hybrid (5.6% exact exchange, which is 1/ε∞ in r²SCAN) are single points on those. Each supercell's energy follows our DFT code's search for lower electronic states, magnetic ones included. The reference is a perfect supercell of 576 atoms with the same length along the line. Forces are under 0.02 eV/Å, at the k-point (¼, ¼, ¼). Charged cells have Kumagai and Oba's correction, with r²SCAN's static permittivity (a mean of 17.7), and the two cells are aligned by the potential at the atoms farthest from the cores. A charge counts only where our own test finds its carriers bound to the defect, and not spread through the cell or along a core. A carrier that only a hybrid's own relaxation would trap is missed.", "search": "At the core the learned potential PET-MAD made 96 relaxations, from unlike hollows and other places and from random leaps. At each charge of the main search another learned potential relaxed 76 starts. In 40 more in all, the interstitial had changed places with a near atom. DFT relaxed 8 structures: the lowest of those, and at other charges its own lowest. The perfect crystal was searched likewise, with 2 in DFT.", "known_errors": "This kind of calculation missed its small check against measurements. In Si, r²SCAN binds neutral O 44% and neutral B 90% more strongly than measured, and neutral Au 53% more weakly, though measurements average over sites. A weaker check of sites, mostly against images of nitride alloys, passed with 9 of 10: in eight cases in GaN, AlN and diamond (four from one experiment) r²SCAN puts the solute on the observed side of the core, as its size alone would, and in GaN it picks the dislocation that gathers more Al, but not the one that gathers more Mg. Binding energies in other hosts, and the charge levels, are unchecked. In 15 repeats, a cell with 1.8 times the atoms changed r²SCAN's binding by 0.025 eV (3%) on average, and by up to 0.08 eV (20%) for a charged dopant in GaAs. In 5, a longer line changed it by 0.016 eV (1%) on average. In 29 random cases, two searches from different seeds, one twice as wide and neither with exchanges of atoms, gave main values within 0.05 eV in 25. For a vacancy and an interstitial in SiC they differed by 0.6 and 0.7 eV (19 and 66%). In 6 cases the energy at some charge differed by over 0.1 eV, so the other charges and the levels are less sure. On 67 bindings in 14 semiconductors, r²SCAN in VASP differed by 0.024 eV (2%) on average, and at most by 0.18 eV (43%), for Cu in InP. That leaves out five in which VASP ended in another spin state, and those in which it gave no value. In 58 tests of r²SCAN, PBEsol and RPBE on small cells, these settings gave forces within 0.5% of those at 600 eV with the default cores.", "doubts": ["Some of these results are doubtful; see the notes after them."], "charge": {"at_the_core": 1, "in_the_perfect_crystal": 1}, "binding_energy_eV": {"r²SCAN": 1.1, "HSE06": 1.1, "dielectric-dependent r²SCAN hybrid": 1.1}, "agreement": "All find attraction. They span 0.00 eV, or 0% of their mean size.", "by_charge": {"+1": {"r²SCAN at the core": "10 Ge at 2.85–3.25 Å, 0.0 μB", "r²SCAN in the perfect crystal": "10 Ge at 2.61–2.90 Å, 0.0 μB", "binding_eV": {"r²SCAN": 1.1, "HSE06": 1.1}}, "0": {"r²SCAN at the core": "leaves electrons in a band", "r²SCAN in the perfect crystal": "leaves electrons in a band"}}, "charge_levels": {"about": "Transitions between the charges that count, in eV above the perfect crystal's valence edge, so with no shallow, hydrogen-like ones. HSE06 has only the charges that r²SCAN makes stable in or near its gap, at the core or in the crystal. The core's are given only within the window in which the clean core stays neutral, as judged by the clean array's bands and by opening a bond to trap two carriers.", "r²SCAN": {"crystal's_gap": 0.34, "in_the_perfect_crystal": "none found", "window": [0.05, 0.15], "at_the_core": "none found", "binding_eV_with_the_Fermi_level_at_the_window's_ends": [1.1, 1.1]}, "HSE06": {"crystal's_gap": 0.77, "in_the_perfect_crystal": "none found", "window": [0.17, 0.42], "at_the_core": "none found", "binding_eV_with_the_Fermi_level_at_the_window's_ends": [1.1, 1.1]}}, "by_place": {"about": "r²SCAN's binding at each unlike place that it relaxed, with the charge +1 there and in the perfect crystal.", "columns": ["x from the core's middle (Å)", "y", "the clean site's volume (% over the crystal's)", "nearest atoms", "binding (eV)"], "rows": [[1.2, -0.9, 5.4, "10 Ge at 2.85–3.25 Å", 1.1], [1.0, 4.0, 2.8, "10 Ge at 2.83–3.30 Å", 1.07], [1.0, 4.1, 2.5, "10 Ge at 2.83–3.25 Å", 1.06], [0.2, 1.6, 4.0, "9 Ge at 2.71–3.31 Å", 0.87], [2.8, 5.2, 1.7, "10 Ge at 2.62–3.02 Å", 0.18], [4.0, 2.0, 1.4, "9 Ge at 2.58–2.95 Å", 0.02]]}, "structures_in_r²SCAN": {"about": "Of the main states. Atoms are given in Å from the guest, with z along the line, and at the core y normal to {111}. The crystal's nearest neighbours are 2.46 Å apart. An interstitial's clean site is the six nearest atoms of the clean cell. A Löwdin charge depends on its basis, and suits only a comparison of the two places.", "clean_core": {"period_ang": 8.03, "in_8.03_ang_of_line": {"rings_of_3_4_5_or_7_atoms": {"5": 4, "7": 8}, "atoms_without_their_four_usual_neighbours": {}}, "shortest_and_longest_bonds_ang": {"Ge–Ge": [2.4, 2.64]}, "least_and_greatest_bond_angle_deg": [92, 126]}, "at_the_core": {"ang_from_the_core's_middle": 1.5, "clean_site's_Voronoi_volume_percent_over_the_crystal's": 5.4, "electron's_potential_energy_at_the_clean_site_over_the_far_atoms'_eV": 0.0, "nearest_atoms": "10 Ge at 2.85–3.25 Å", "host_atoms_that_moved_over_0.3_bonds": 0, "Lowdin_charge_e": 0.75, "moment_added_to_the_cell_muB": 0.0, "charge_correction_eV": 0.04, "atoms": ["Na 0.00 0.00 0.00", "Ge -0.56 -2.10 1.85", "Ge 1.77 1.27 -1.85", "Ge -0.43 0.32 -2.82", "Ge -0.44 0.30 2.82", "Ge 2.89 0.42 0.24", "Ge -2.12 1.48 -1.40", "Ge 0.63 -2.86 -0.24", "Ge -2.10 1.50 1.41", "Ge -0.52 -2.11 -2.41", "Ge 1.80 1.24 2.41", "Ge 2.96 -2.05 -0.02", "Ge -2.86 -2.80 1.10", "Ge 1.63 3.67 -1.10"]}, "in_the_perfect_crystal": {"nearest_atoms": "10 Ge at 2.61–2.90 Å", "host_atoms_that_moved_over_0.3_bonds": 0, "Lowdin_charge_e": 0.76, "moment_added_to_the_cell_muB": 0.0, "charge_correction_eV": 0.05, "atoms": ["Na 0.00 0.00 0.00", "Ge 1.23 -0.87 2.13", "Ge 1.23 -0.87 -2.13", "Ge -2.46 -0.87 0.00", "Ge 0.00 2.61 0.00", "Ge -2.36 1.67 0.00", "Ge 1.18 1.67 2.05", "Ge 1.18 1.67 -2.05", "Ge -1.18 -1.67 -2.05", "Ge -1.18 -1.67 2.05", "Ge 2.37 -1.67 0.00"]}}, "notes_on_the_results": {"doubts": ["With the guest taken out again, the dislocation relaxed up to 0.40 eV below the clean cell in r²SCAN. In every method such a fall is taken off the binding of each state whose core has changed in that way, which the main one's hasn't. A state that is only about halfway there is unsure by the whole fall, and a level includes any difference between its two charges' falls.", "In r²SCAN the clean cell would itself take up charge at that Fermi level, so the neutral line isn't the true reference there.", "Our DFT code warned of gap_may_close in HSE06 and the dielectric-dependent r²SCAN hybrid."]}, "run_times": ["r²SCAN relaxation of the host alone in the dipole's cell, with a search for lower electronic states, in our DFT code (576 atoms): 391 s on 32 vCPUs (AMD EPYC).", "a search of a defect's sites and shapes, with the learned potential PET-MAD, 2 runs (576 atoms): 169 to 390 s each on 16 vCPUs (AMD EPYC, Intel Xeon).", "r²SCAN relaxation of the defect in the dipole's cell, with a search for lower electronic states, in our DFT code, 8 runs (577 atoms): 29 to 57 s each on one H100.", "relaxations with a learned potential, and not DFT, 10 runs (577 atoms): 6 to 15 s each on one shared H100.", "r²SCAN relaxation of the host after the guest has left, in the dipole's cell, with a search for lower electronic states, in our DFT code, 2 runs (576 atoms): 28 s each on one H100.", "HSE06 single point of the defect in the dipole's cell, with a search for lower electronic states, in our DFT code (577 atoms): 50 s on one H100.", "HSE06 single point of the host alone in the dipole's cell, with a search for lower electronic states, in our DFT code (576 atoms): 47 s on one H200.", "r²SCAN relaxation of carriers that the clean core traps, in the dipole's cell, with a search for lower electronic states, in our DFT code, 2 runs (576 atoms): 489 to 642 s each on 32 vCPUs (AMD EPYC).", "dielectric-dependent r²SCAN hybrid single point of the defect in the dipole's cell, with a search for lower electronic states, in our DFT code (577 atoms): 66 s on one H100.", "dielectric-dependent r²SCAN hybrid single point of the host alone in the dipole's cell, with a search for lower electronic states, in our DFT code (576 atoms): 63 s on one H100.", "r²SCAN relaxation of the host alone in the perfect supercell, with a search for lower electronic states, in our DFT code (576 atoms): 359 s on 32 vCPUs (AMD EPYC).", "r²SCAN relaxation of the defect in the perfect supercell, with a search for lower electronic states, in our DFT code, 2 runs (577 atoms): 27 to 53 s each on one H100.", "HSE06 single point of the defect in the perfect supercell, with a search for lower electronic states, in our DFT code (577 atoms): 50 s on one H100.", "HSE06 single point of the host alone in the perfect supercell, with a search for lower electronic states, in our DFT code (576 atoms): 46 s on one H200.", "dielectric-dependent r²SCAN hybrid single point of the defect in the perfect supercell, with a search for lower electronic states, in our DFT code (577 atoms): 63 s on one H100.", "dielectric-dependent r²SCAN hybrid single point of the host alone in the perfect supercell, with a search for lower electronic states, in our DFT code (576 atoms): 62 s on one H200."]}